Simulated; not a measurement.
{"formula": "CeBr2Cl6", "space_group": "C2/c", "property": "spin–orbit splittings at the band edges", "method": {"name": "r²SCAN with spin–orbit coupling", "program": "dft", "known_error": "In our tests on 11 semiconductors with no atom heavier than tellurium, r²SCAN's split-off energies were typically 5% under the measured ones (in Carrier and Wei, arXiv:cond-mat/0403409), while its gaps are usually too narrow, and its spin splittings have had only one test against measurement (Sakano et al., arXiv:1205.3005)."}, "notes": ["The bands, and so the gap, were made self-consistent with spin–orbit coupling, with no atom moved.", "The crystal has an inversion, which with time reversal keeps every level twofold, so no band's spins are split.", "Coordinates of k are in the reciprocal axes of the conventional cell."], "caution": "The crystal's structure or ground state is in some doubt; see the notes after the results.", "structure": {"cell": {"a": 13.172, "b": 12.126, "c": 7.154, "beta": 96.27}, "sites": [["Ce", "4e", 0, 0.0941, 0.25], ["Br", "8f", 0.1346, 0.5003, 0.6549], ["Cl", "8f", 0.1037, 0.0743, 0.9444], ["Cl", "8f", 0.1253, 0.2285, 0.4032], ["Cl", "8f", 0.1337, 0.3689, 0.9054]], "relaxed_in": "r²SCAN+rVV10", "starting_structure": "a calculated one from the Alexandria database"}, "values": {"r²SCAN_gap_without_the_coupling_eV": 0.54, "r²SCAN_gap_with_the_coupling_eV": 0.41, "valence_top_at": "Γ", "conduction_bottom_at": "near k = (0.22, 0, −0.28)", "valence_spin_splitting_meV": 0, "valence_spin_splitting_coefficient_α_eV_Å": 0, "conduction_spin_splitting_meV": 0, "conduction_spin_splitting_coefficient_α_eV_Å": 0}, "ground_state": {"method": "r²SCAN+rVV10", "program": "dft", "energy_above_hull_meV_per_atom": 65, "magnetic_order": "none"}, "notes_on_the_results": {"notes": ["Without the coupling, neither edge is a threefold level that lies clear of the other bands, so no split-off energy is given.", "The remaining notes are on the crystal's structure and ground state.", "At its size, the gap in r²SCAN+rVV10 is typically 20 to 40% too narrow, by our tests, and can be under half the real one."]}, "run_times": {"this_property": ["r²SCAN single point (18 atoms, 16 k-points): 25 s on 4 vCPUs (Intel Xeon).", "r²SCAN single point (18 atoms, 75 k-points): 15 s on 16 vCPUs (Intel Xeon).", "r²SCAN single point with band energies, 2 runs (18 atoms, 48 k-points): 11 s (bands at 13 k-points) and 16 s (bands at 88 k-points) on 16 vCPUs (Intel Xeon).", "r²SCAN+SOC single point with band energies (18 atoms, 30 k-points, with a search for the band edges over many further k-points): 35 s on 16 vCPUs (Intel Xeon).", "Together these used 22 vCPU-minutes."]}}